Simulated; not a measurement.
{"formula": "BaTi2O5", "space_group": "Pnma", "property": "vacancy", "of": {"defect": "Ti vacancy", "site": ["Ti", "4c", 0.2662, 0.25, 0.8974], "charge": 0}, "method": {"name": "r²SCAN supercell, relaxed in a fixed cell", "program": "our DFT code", "known_error": "In 25 pure metals the vacancy's energy was 0.3 eV from the measured one on average and up to 1.1 eV off, and five vacancies other than O's in compounds with a gap were 0.2 to 1.1 eV too low; no alloy or metallic compound was checked, and of magnetic compounds only two oxides, whose O vacancies were 0.3 and 0.9 eV too high."}, "notes": ["Those differ slightly, which adds to the error of any difference between the runs, and can by itself fail a check.", "It is in a supercell of 96 atoms that repeats every 10.3 Å.", "In the compound the chemical potential of Ti is at most its element's, and wherever it is lower, the vacancy costs less by as much.", "Only the neutral defect was calculated, though in a crystal with a gap a charged one may cost less.", "An element's sites are numbered in the order in which the structure lists them.", "The remaining notes are on the crystal's structure and ground state.", "In a wide-gap oxide of Ti, V, Nb, Ta, Mo or W, the gap in r²SCAN is typically 0 to 15% below the measured edge of absorption, by our tests."], "caution": "Some of these results are doubtful; see the notes after them.", "values": {"formation_energy_with_its_atom_put_in_its_element_eV": 13.63, "the_same_with_no_atom_moved_eV": 17.13, "element_as": "ω-Ti (space group P6/mmm, lower in r²SCAN than its usual form)", "change_of_net_moment_muB": 2.0, "is_lower_by_another_search": true}, "structure": {"cell": {"a": 10.304, "b": 3.919, "c": 10.913}, "sites": [["Ba", "4c", 0.05, 0.25, 0.177], ["Ti", "4c", 0.1468, 0.25, 0.5923], ["Ti", "4c", 0.2662, 0.25, 0.8974], ["O", "4c", 0.0996, 0.25, 0.9246], ["O", "4c", 0.1992, 0.25, 0.417], ["O", "4c", 0.2654, 0.25, 0.7201], ["O", "4c", 0.3258, 0.25, 0.0694], ["O", "4c", 0.4893, 0.25, 0.8508]], "relaxed_in": "r²SCAN", "starting_structure": "a calculated one from the Materials Project"}, "ground_state": {"method": "r²SCAN", "program": "our DFT code", "energy_above_hull_meV_per_atom": 1, "magnetic_order": "none"}, "notes_on_the_results": {"notes": ["Of the sites that DFT relaxed, the cheapest is Ti2.", "Relaxing moves the nearest atoms: 5 O by between 0.87 Å inwards and 0.24 Å outwards. That counts only the distance from the site, and the whole move is up to 1.50 Å. The distances that shorten by 0.4 Å or more, to under 3.6 Å, are 1 O–O from 2.82 to 1.22 Å, 1 Ba–O from 3.61 to 3.17 Å, 1 O–O from 3.86 to 3.17 Å and 1 O–O from 3.92 to 3.51 Å.", "The crystal's gap in r²SCAN is 3.30 eV, and the vacancy leaves 2.0 empty states in it, about 1.4 eV above the valence band.", "Many real oxides, nitrides and halides trap a hole on one or two anions beside a cation's vacancy, and a functional without exact exchange tends to spread it. So such a vacancy's empty levels may lie much deeper in the gap, and nothing here shows that it is a shallow acceptor.", "A learned potential (PET-OMat) gave DFT its first guess. It also pushed the atoms around this vacancy to look for other minima, and the lowest that it reached in that way led DFT to a higher form. DFT also started from the undistorted crystal, and that gave the form that counts. Six further starting structures for DFT, on one of the sites, had a new bond or two between the vacancy's anions. Those gave no clearly lower form. Also relaxed: Ti2 from a starting structure with bonded anions, 0.02 eV higher (its largest move is O's 1.66 Å, its shortest new contact is O–O at 1.45 Å and its highest filled level lies about 0.4 eV above the valence band); Ti2 from its first guess, 0.22 eV higher (its largest move is O's 0.86 Å and its shortest new contact is O–O at 1.21 Å); Ti2 from a pushed guess, 0.34 eV higher (its largest move is O's 2.23 Å and its shortest new contact is O–O at 1.45 Å); Ti2 from a starting structure with bonded anions, 0.59 eV higher; Ti2 from a starting structure with bonded anions, 0.88 eV higher; Ti2 from a starting structure with bonded anions, 1.26 eV higher. A further site was relaxed only with that potential, which puts Ti1 higher, though it can misrank them.", "Our separate study of its charges, by VASP in the same functional, gave the neutral vacancy 12.39 eV against its element. So a lower form may have been missed here, though that study's supercell and single k-point may account for a few tenths of an eV."]}, "run_times": {"this_property": ["The learned potential PET-OMat, relaxations of a supercell with a vacancy (95 atoms, 2 defect positions): 1.9 min on 16 vCPUs (Intel Xeon).", "Our DFT code, r²SCAN relaxation in a fixed cell, 14 runs (4 k-points): from 41 s (96 atoms, 6 steps) to 3.0 min (95 atoms, spin-polarised, 14 steps) on 16 vCPUs (AMD EPYC), summing to 24 min.", "Our DFT code, r²SCAN single point, 21 runs: from 13 s (32 atoms, 81 k-points) to 3.1 min (95 atoms, 3×3×3 k-mesh, spin-polarised) on 16 vCPUs (AMD EPYC), summing to 20 min.", "Our DFT code, r²SCAN single point (32 atoms, 12 k-points): 16 s on 4 vCPUs (AMD EPYC).", "Our DFT code, r²SCAN single point, 6 runs (95 atoms, 4 k-points, spin-polarised): 1.8 to 2.5 min each on 16 vCPUs (AMD EPYC), summing to 13 min.", "Together these used 16 vCPU-hours.", "Its runs, timed or not, include those on the perfect crystal, but not any shared ones behind its element's energy."]}}